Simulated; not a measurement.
{"series": "The resistivity of foreign atoms on the Al site 6g of Al5W", "what_changes": "the foreign element", "about": "These values are gathered from the members' own records, and the series may have further members that aren't given here. A pair of members is compared in the methods that have both. The methods disagree on it if two put it in opposite orders, each by more than any stated margin, and it's otherwise too close to tell if one is within that margin. Signs are counted likewise. A percentage is null where the mean size is within the margin. Agreement between methods doesn't show that they're right.", "quantities": [{"quantity": "the added resistivity in the dilute limit, in µΩ·cm per at.%, as a mean over directions", "methods_and_checks": ["The cold residual resistivity of a lone relaxed defect, by plane-wave PAW DFT, with no spin–orbit coupling. This method passed its lab check on elemental metals. The main method differed from the measured residual resistivities of 67 solutes and vacancies, in 12 elemental metals, by 30% on average, where our limit for passing is 35%. The 6 vacancies were off by a factor of 1.6 on average (5 too high), and the 12 solutes in cobalt by a factor of 1.6 on average (11 too low). The worst was a magnetic solute, too low by a factor of 4.9 in r²SCAN, but within a quarter in three other functionals. The main method differed from 6 less certain values, among them Ru's only two, by a factor of 2.3 on average. We found no measurement for Rh, Ir or a compound."], "members": [{"member": "C bound to a vacancy on the Al site 6g", "note": "Defects add very much in this crystal, as they do in semimetals. The value is only the slope at vanishing concentration, with the pure, cold crystal's Fermi level. A whole at.% would shift and blur the bands, and may add far less, as it may at room temperature.", "r²SCAN": 51.3, "PBEsol": 51.5, "RPBE": 51.9, "LAK": 50.6}, {"member": "N beside a vacancy on the Al site 6g", "note": "Defects add very much in this crystal, as they do in semimetals. The value is only the slope at vanishing concentration, with the pure, cold crystal's Fermi level. A whole at.% would shift and blur the bands, and may add far less, as it may at room temperature. The small cell's value is 17% higher, so the large one's may not have converged. In r²SCAN it lies 0.4 eV above two separate defects, N between the sites and a vacancy on the Al site 6g, so it's probably only metastable against parting into those.", "r²SCAN": 28.8, "PBEsol": 30.1, "RPBE": 30.0, "LAK": 27.8}, {"member": "O bound to a vacancy on the Al site 6g", "note": "Defects add very much in this crystal, as they do in semimetals. The value is only the slope at vanishing concentration, with the pure, cold crystal's Fermi level. A whole at.% would shift and blur the bands, and may add far less, as it may at room temperature.", "r²SCAN": 19.8, "PBEsol": 20.2, "RPBE": 20.2, "LAK": 19.7}, {"member": "Cl bound to a vacancy on the Al site 6g", "note": "Defects add very much in this crystal, as they do in semimetals. The value is only the slope at vanishing concentration, with the pure, cold crystal's Fermi level. A whole at.% would shift and blur the bands, and may add far less, as it may at room temperature.", "r²SCAN": 26.7, "PBEsol": 27.7, "RPBE": 27.9, "LAK": 27.1}], "agreement": {"margin": 0.1, "all methods": {"on_each_member's_sign": {"agree": 4, "disagree": 0}, "on_each_pair's_order": {"agree": 6, "disagree": 0}}, "PBEsol against r²SCAN": {"on_each_member's_sign": {"agree": 4, "disagree": 0}, "on_each_pair's_order": {"agree": 6, "disagree": 0}, "mean_difference": 0.725, "mean_absolute_difference_as_percent_of_the_mean_size": 2.3, "mean_absolute_difference_in_changes_between_members_as_percent_of_their_mean_size": 4.0}, "RPBE against r²SCAN": {"on_each_member's_sign": {"agree": 4, "disagree": 0}, "on_each_pair's_order": {"agree": 6, "disagree": 0}, "mean_difference": 0.85, "mean_absolute_difference_as_percent_of_the_mean_size": 2.7, "mean_absolute_difference_in_changes_between_members_as_percent_of_their_mean_size": 3.1}, "LAK against r²SCAN": {"on_each_member's_sign": {"agree": 4, "disagree": 0}, "on_each_pair's_order": {"agree": 6, "disagree": 0}, "mean_difference": -0.35, "mean_absolute_difference_as_percent_of_the_mean_size": 1.7, "mean_absolute_difference_in_changes_between_members_as_percent_of_their_mean_size": 5.0}}}]}